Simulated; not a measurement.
{"formula": "RbFeMo2O8", "space_group": "P-3m1", "property": "relaxed structure and ground state", "method": {"name": "AM05", "program": "VASP 6.6.1", "in_general": "The crystal is relaxed with density functional theory in VASP, a plane-wave PAW code, using AM05, a GGA functional, with spin. DFT starts from a learned potential's guess (PET-MAD or PET-OMat) where that lies near the starting structure, and from the starting structure too where the guess goes far. A few collinear magnetic orders are tried wherever a moment survives, and the relaxation keeps the starting symmetry unless such an order lowers it. All this is at 0 K, for perfectly ordered crystals, without zero-point energy, spin–orbit coupling, a Hubbard U or long-range dispersion forces. VASP gives the energies, forces and stresses, and our own optimiser moves the atoms and the cell, with the stress corrected for the finite cutoff."}, "caution": "Some of these results are doubtful; see the notes after them.", "values": {"volume_Å3_per_atom": 18.16, "density_g_per_cm3": 3.51, "band_gap_eV": 1.03, "least_direct_gap_eV": 1.06, "magnetic_order": "antiferromagnetic", "net_spin_moment_μB_per_formula_unit": 0.0, "largest_atomic_spin_moment_μB": 3.74}, "structure": {"cell": {"a": 5.709, "c": 7.719}, "sites": [["Rb", "1a", 0, 0, 0], ["Fe", "1b", 0, 0, 0.5], ["Mo", "2d", "1/3", "2/3", 0.2771], ["O", "2d", "1/3", "2/3", 0.0539], ["O", "6i", 0.1619, 0.8381, 0.3478]], "relaxed_in": "AM05", "starting_structure": "a calculated one from the Materials Project", "before_relaxation": {"space_group": "P-3m1", "cell": {"a": 5.788, "c": 7.877}, "sites": [["Rb", "1a", 0, 0, 0], ["Fe", "1b", 0, 0, 0.5], ["Mo", "2d", "1/3", "2/3", 0.2791], ["O", "2d", "1/3", "2/3", 0.0568], ["O", "6i", 0.1614, 0.8386, 0.3486]]}}, "notes_on_the_results": {"notes": ["Relaxed RbFeMo₂O₈: space group P-3m1, 12 atoms in the primitive cell, 18.16 Å³ per atom, 3.51 g/cm³", "Neighbours: Rb has 12 O (6 at 3.13 and 6 at 3.32 Å). Fe has 6 O at 1.99 Å [FeO₆ octahedron]. Mo has 4 O (1 at 1.72 and 3 at 1.78 Å) [MoO₄ tetrahedron]. O1 has 1 Mo at 1.72 Å and 3 Rb at 3.32 Å. O2 has 1 Mo at 1.78 Å, 1 Fe at 1.99 Å (Mo–O–Fe 162°) and 1 Rb at 3.13 Å. The shortest Fe–Mo distance is 3.72 Å, Rb–Fe 3.86 Å and Rb–Mo 3.93 Å.", "Elemental O couldn't be calculated in AM05, so there is no formation energy.", "Magnetism: antiferromagnetic, with no net moment. Spins are opposed in 2/3 of the Fe–Fe pairs at 5.71 Å and in all at 7.72 Å. The spins form alternating (011) layers, 4.2 Å apart. The moments within atomic spheres, whose radii are about 0.4 of each atom's shortest bond and so grow with it, are Fe ±3.74, O2 ±0.08 μB.", "This is the lowest state found from four collinear starts (one more did not converge). On the structure relaxed from parallel spins, rougher runs with fewer k-points give the states these energies in meV per Fe, by the share of Fe–Fe pairs that are opposed: this order (2/3 at 5.71 Å and all at 7.72 Å), −12.9; none at 5.71 Å and all at 7.72 Å, −0.3; parallel, 0; no moments, +1110. With the full k-points, and relaxed only where that promised a gain, this state lies 17.0 meV per Fe below parallel spins. Relaxing this order promised next to no gain, so its structure is the one to which the parallel start relaxed. In the list, the state at +1110 is a metal.", "By our own fit to the orders' energies, the Fe–Fe pairs at 5.71 Å favour opposed spins, yet this order has 1/3 of them parallel. So a non-collinear order, which this search leaves out, is likely to be lower.", "Band gap (AM05): 1.03 eV, indirect. The least direct gap is 1.06 eV. That is in the zone of the magnetic cell, which is twice as large as the crystal's primitive cell and folds its bands."]}, "run_times": {"this_calculation": ["VASP, AM05 single point, 7 runs (12 atoms): from 99 s (240 k-points) to 52 min (108 k-points, spin-polarised) on 16 vCPUs (AMD EPYC), summing to 2.3 h.", "VASP, AM05 single point, 4 runs (24 atoms, spin-polarised): from 3.5 min (32 k-points, light settings) to 76 min (54 k-points) on 32 vCPUs (AMD EPYC), summing to 2.1 h.", "The learned potential PET-OMat, finite-difference Hessian to precondition DFT's relaxation, 3 runs (12 atoms): 8 to 15 s each on 4 vCPUs, summing to 38 s.", "VASP, AM05 relaxation, 3 runs (12 atoms): from 25 min (108 k-points, 3 steps) to 53 min (48 k-points, spin-polarised, 5 steps) on 16 vCPUs (AMD EPYC), summing to 1.7 h.", "VASP, AM05 single point, with its SCF unconverged, 2 runs (24 atoms, 24 k-points, spin-polarised, light settings): 34 to 51 min each on 32 vCPUs (AMD EPYC).", "VASP, check of an input that wasn't run, unfinished: 1 s on 32 vCPUs (AMD EPYC).", "VASP, AM05 single point with band energies (24 atoms, 48 k-points, bands at 119 k-points, spin-polarised): 44 min on 32 vCPUs (AMD EPYC).", "Together these used 200 vCPU-hours."]}}